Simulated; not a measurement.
{"formula": "CaBiO3", "space_group": "C2/m", "property": "band gap", "method": {"name": "HSE06, without phonons or spin–orbit coupling, but for the values that name the coupling", "program": "dft", "known_error": "In our tests on 150 semiconductors to which it gave 1 to 4 eV, HSE06 missed the measured gap by 0.3 eV on average, and was up to about 1 eV too narrow in ionic ones."}, "notes": ["HSE06's band edges were sought on its k-mesh, at points where the ground state's bands lie at or near their edges, and where its own levels pointed to a narrower gap. So a place that symmetry doesn't fix is usually taken from those bands, and is only rough.", "The change that spin–orbit coupling makes to the gap is from HSE06 made self-consistent with it.", "In our tests on 16 gaps under 4 eV, HSE06 with the coupling was 0.2 eV narrower than measured on average, and it can be 1 eV narrower in an ionic crystal.", "Coordinates of k are in the reciprocal axes of the conventional cell."], "values": {"band_gap_eV": 1.33, "gap_type": "indirect", "valence_top_at": "near k = (0.01, 0.46, −0.49)", "conduction_bottom_at": "zone-boundary point k = (0, 0, 0.5)", "least_direct_gap_eV": 2.03, "least_direct_gap_at": "zone-boundary point k = (0, 0, 0.5)", "band_gap_with_spin_orbit_eV": 1.25, "least_direct_gap_with_spin_orbit_eV": 1.96}, "structure": {"cell": {"a": 10.155, "b": 5.992, "c": 5.847, "beta": 123.99}, "sites": [["Ca", "4i", 0.2483, 0, 0.7111], ["Bi", "2a", 0, 0, 0], ["Bi", "2d", 0, 0.5, 0.5], ["O", "4i", 0.2677, 0, 0.1259], ["O", "8j", 0.0807, 0.2572, 0.3452]], "relaxed_in": "r²SCAN", "starting_structure": "a calculated one from the Alexandria database"}, "ground_state": {"method": "r²SCAN", "program": "dft", "energy_above_hull_meV_per_atom": 61, "band_gap_eV": 0.82, "band_gap_with_spin_orbit_eV": 0.76, "magnetic_order": "none"}, "notes_on_the_results": {"notes": ["The remaining notes are on the crystal's structure and ground state.", "The crystal lies 61 meV per atom above another structure of this formula, one from OQMD in space group R3."]}, "run_times": {"this_property": ["HSE06 single point with band energies, 2 runs (10 atoms): 10 s (3×3×3 k-mesh, bands at 2 k-points) and 20 s (105 k-points, bands at 9 k-points) on 16 vCPUs (AMD EPYC).", "HSE06+SOC single point with band energies (10 atoms, 3×3×3 k-mesh, bands at 2 k-points): 37 s on 16 vCPUs (AMD EPYC).", "Together these used 18 vCPU-minutes."]}}